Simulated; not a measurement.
{"formula": "Co2O3", "space_group": "R-3", "property": "relaxed structure and formation energy", "method": {"name": "r²SCAN+U (U = 2.3 eV on Co)", "program": "dft", "known_error": "On oxides and halides with a U in our tests, it missed measured formation enthalpies by 0.03 eV per atom and volumes by 1% on average. Its competing phases and elements may have used any of our builds. Put on one zero, their energies agreed within 0.13 meV per atom in nine of ten, but about one magnetic run in fifty ended in another state."}, "notes": ["A learned potential took the relaxation's first steps, and DFT finished it. No distortion of lower symmetry was looked for, except any that an order of spins or orbitals brings, so the crystal may be unstable against one.", "The hull is built from a list of measured and predicted phases of these elements, in the same method. Most of those were relaxed by a learned potential and then loosely by DFT, which in a few left the potential's cell as it was.", "The energies of the metals with a U, and of O₂, F₂ and Cl₂, each have a shift that is fitted to measured formation enthalpies.", "A label such as Co1 counts that element's sites, in the structure's order.", "The formation energy is relative to Co's fitted energy and O₂'s fitted energy.", "In a compound of low-spin Fe, Co or Ni without moments, the gap in r²SCAN+U can be too wide as well as too narrow."], "structure": {"cell": {"a": 4.818, "c": 13.514}, "sites": [["Co", "3a", 0, 0, 0], ["Co", "3b", 0, 0, 0.5], ["Co", "6c", 0, 0, 0.1816], ["O", "18f", 0.0226, 0.371, 0.7597]], "relaxed_in": "r²SCAN+U (U = 2.3 eV on Co)", "before_relaxation": {"source": "a calculated one from the Open Quantum Materials Database", "space_group": "R-3", "cell": {"a": 4.849, "c": 14.236}, "sites": [["Co", "3a", 0, 0, 0], ["Co", "3b", 0, 0, 0.5], ["Co", "6c", 0, 0, 0.1759], ["O", "18f", 0.0094, 0.3535, 0.7631]]}}, "values": {"formation_energy_eV_per_atom": -1.107, "energy_above_hull_meV_per_atom": 114, "band_gap_eV": 1.88, "gap_is_direct": false, "least_direct_gap_eV": 1.99, "density_g_per_cm3": 6.08, "volume_Å3_per_atom": 9.06, "magnetic_order": "none", "list_of_orders": [{"order": "spins opposed in 1/3 of the Co1–Co2 pairs at 3.58 Å and 2/3 of the Co1–Co1 pairs at 4.82 Å (1.6 to 2.3 μB on only half of the Co)", "energy_meV_per_magnetic_atom": -784}, {"order": "spins opposed in half of the Co1–Co2 pairs at 3.58 Å and 2/3 of the Co1–Co1 pairs at 4.82 Å (1.6 to 2.3 μB on only half of the Co)", "energy_meV_per_magnetic_atom": -769}, {"order": "spins opposed in half of the Co1–Co2 pairs at 3.58 Å and none of the Co1–Co1 pairs at 4.82 Å (1.5 to 2.3 μB on only half of the Co)", "energy_meV_per_magnetic_atom": -764}, {"order": "parallel spins (1.8 to 2.1 μB on Co)", "energy_meV_per_magnetic_atom": 0}], "dimensions_of_bonding": 3, "is_polar": false, "nearest_neighbours_Å": {"Co–O": 1.89}, "neighbours": {"Co1": "6 O at 1.93 Å [CoO₆ octahedron, angles 82 to 98°]", "Co2": "6 O at 1.91 Å [CoO₆ octahedron, angles 85 to 95°]", "Co3": "6 O (3 at 1.89 and 3 at 1.91 Å) [CoO₆ octahedron, angles 84 to 104°]", "O": "4 Co (1 at 1.89, 2 at 1.91 and 1 at 1.93 Å)"}, "shortest_distances_of_other_pairs_Å": {"Co–Co": 2.45}, "lowest_mixture_of_other_formulas": [{"formula": "Co3O4", "space_group": "Fd-3m", "share_of_atoms": 0.933, "formation_energy_eV_per_atom": -1.309, "structure_is_from": "the Materials Project"}, {"formula": "O2", "share_of_atoms": 0.067}], "energy_above_that_mixture_meV_per_atom": 114}, "measured": ["Measured on Co2O3 (phase not stated): band gap 1.8 eV (approximate value).", "Measured on Co2O3 (phase not stated): density 5.18 g/cm³ (given as specific gravity).", "Measured on Co2O3 (phase not stated): density 5.2 g/cm³.", "Measured on Co2O3 (hexagonal): density 5.18 g/cm³."], "notes_on_the_results": {"notes": ["Through its 6 O, Co1 shares faces with 2 Co, and corners with 12 Co (Co–O–Co 128 to 138°). Through its 6 O, Co2 shares edges with 6 Co, and corners with 6 Co (Co–O–Co 138°). Through its 6 O, Co3 shares a face with 1 Co, edges with 6 Co, and corners with 3 Co (Co–O–Co 128°).", "Another structure of this formula, one built by analogy with a form of Fe₂O₃, in space group R-3c, lies 70 meV per atom below the crystal. That structure has a formation energy of −1.177 eV per atom and 8.5 Å³ per atom, and is listed with 10 atoms in its primitive cell. On its own mesh of k-points, that structure's gap is 2.3 eV in r²SCAN+U.", "This is the lowest state found from 19 collinear starts. The list's distances and energies, per magnetic atom, are from rougher runs with fewer k-points, on one structure close to the final one. With the two compared states relaxed and with the full k-points, this state lies 8.9 meV per magnetic atom below parallel spins. The list leaves out further states, from −740 up. In the list, the state at 0 is a metal. The atoms that count as magnetic here are half of the Co.", "Occupations of the d shells' natural orbitals, out of 1 for each spin, with U = 2.3 eV on Co: Co1, 1.00, 0.99 × 2, 0.33 × 2 in both spins; Co2, 0.99 × 3, 0.33 × 2 in both spins; Co3, 0.99 × 3, 0.34 × 2 in both spins.", "The band gap is indirect, from a point near k = (0.04, 0.27, 1.15) to Γ. The least direct gap lies at Γ. Here k is in the reciprocal axes of the conventional cell."]}, "run_times": {"relaxation_and_ground_state": ["The learned potential PET-OMat, first guess at the structure, which DFT may not use (10 atoms): 8 s on 4 vCPUs (AMD EPYC).", "r²SCAN+U single point, 28 runs (10 atoms): from 7 s (200 k-points, light settings) to 3.0 min (100 k-points, spin-polarised) on 4 vCPUs (Intel Xeon), summing to 14 min.", "r²SCAN+U single point, 12 runs (spin-polarised): from 8 s (10 atoms, 8×8×8 k-mesh) to 62 s (10 atoms, 800 k-points) on 16 vCPUs, summing to 4.9 min.", "r²SCAN+U search for the lowest filling of the orbitals, 2 runs (10 atoms, 25 k-points, spin-polarised, light settings): 1.7 to 2.4 min each on 4 vCPUs (Intel Xeon).", "r²SCAN+U relaxation, 10 runs (spin-polarised): from 6 s (10 atoms, 200 k-points, 2 steps) to 86 s (10 atoms, 432 k-points, 18 steps) on 16 vCPUs, summing to 4.2 min.", "r²SCAN+U relaxation, 2 runs (10 atoms): 10 s (6×6×6 k-mesh, 2 steps) and 12 s (200 k-points, 6 steps) on 4 vCPUs (Intel Xeon).", "r²SCAN+U single point with band energies, 2 runs (10 atoms, 432 k-points): 10 s (bands at 41 k-points) and 17 s (bands at 139 k-points) on 4 vCPUs (Intel Xeon).", "Together these used 3.7 vCPU-hours."]}}